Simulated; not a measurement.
{"formula": "Zn2Ti3O8", "space_group": "P4_332", "property": "core-level binding energy in X-ray photoemission", "of": {"line": "Zn 2p3/2"}, "method": {"name": "HSE06 without the valence electrons' spin–orbit coupling, with a core electron taken out of one atom in a supercell of 52 atoms, and the valence electrons relaxed (ΔSCF)", "program": "dft", "known_error": "In our tests without moments, this calculation in HSE06 put 15 measured lines of elements past Ti too low by 0.4 to 2.8 eV, so only differences between one element's crystals should be set against measurements."}, "notes": ["The hole leaves the supercell charged. The DFT code adds 0.49 eV for its periodic images, with the electrons' permittivity of 4.9 that it gives in r²SCAN.", "Counted from the valence band's top, an energy tells as much of that top as of the atom's charge, and a spectrum that is counted from the Fermi level would lie higher.", "The energies are the calculation's own, with no measured line to set their scale. In the supercell, the DFT code's search for a lower state of the electrons was off. Satellites, vibrations and surfaces are left out.", "The remaining notes are on the crystal's structure and ground state.", "In a wide-gap oxide of Ti, V, Nb, Ta, Mo or W, the gap in r²SCAN is typically 0 to 15% below the measured edge of absorption, by our tests."], "caution": "The crystal's structure or ground state is in some doubt; see the notes after the results.", "structure": {"cell": {"a": 8.376}, "sites": [["Zn", "8c", 0.2566, 0.2566, 0.2566], ["Ti", "12d", 0.125, 0.3628, 0.8872], ["O", "8c", 0.3917, 0.3917, 0.3917], ["O", "24e", 0.1071, 0.1397, 0.3912]], "relaxed_in": "r²SCAN", "starting_structure": "a calculated one from the Open Quantum Materials Database"}, "values": {"binding_energy_from_the_valence_band_top_eV": 1015.82, "counted_from": "the valence band's top"}, "ground_state": {"method": "r²SCAN", "program": "dft", "energy_above_hull_meV_per_atom": 0, "magnetic_order": "none"}, "notes_on_the_results": {"notes": ["The same calculation in plain r²SCAN gives 1021.88 eV. Part of that difference is the core's own, and alike in all of the element's crystals.", "The remaining notes are on the crystal's structure and ground state.", "Learned potentials relaxed some other structures of this formula and put them higher, and DFT didn't calculate them, so one may still be lower."]}, "run_times": {"this_property": ["HSE06 single point (52 atoms, 2×2×2 k-mesh): 1.7 min on 16 vCPUs (AMD EPYC).", "r²SCAN DFPT permittivity and Born charges with their ground state (52 atoms, 3×3×3 k-mesh, 4×4×4 k-mesh for the field's response in a reduced basis): 2.4 min on 16 vCPUs (AMD EPYC).", "pydefect, image-charge correction: 1 s on 4 vCPUs (Intel Xeon).", "HSE06 ΔSCF core-level binding energy from a ground state and a spin-polarised core-hole run (52 atoms, 2×2×2 k-mesh): 5.0 min on 16 vCPUs (AMD EPYC).", "r²SCAN single point (52 atoms, 2×2×2 k-mesh): 10 s on 4 vCPUs (AMD EPYC).", "r²SCAN ΔSCF core-level binding energy from a ground state and a spin-polarised core-hole run (52 atoms, 2×2×2 k-mesh): 21 s on 16 vCPUs (AMD EPYC).", "Together these used 2.5 vCPU-hours."]}}